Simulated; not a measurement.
{"formula": "LuIr2", "space_group": "Fd-3m", "property": "relaxed structure and ground state", "method": {"name": "optB88-vdW", "program": "VASP 6.6.1", "in_general": "The crystal is relaxed with density functional theory in VASP, a plane-wave PAW code, using optB88-vdW, a nonlocal van der Waals functional, with spin. DFT starts from a learned potential's guess (PET-MAD or PET-OMat) where that lies near the starting structure, and from the starting structure too where the guess goes far. A few collinear magnetic orders are tried wherever a moment survives, and the relaxation keeps the starting symmetry unless such an order lowers it. All this is at 0 K, for perfectly ordered crystals, without zero-point energy, spin–orbit coupling or a Hubbard U. VASP gives the energies, forces and stresses, and our own optimiser moves the atoms and the cell, with the stress corrected for the finite cutoff."}, "values": {"volume_Å3_per_atom": 17.66, "density_g_per_cm3": 17.53, "formation_energy_eV_per_atom": -0.841, "band_gap_eV": 0.0, "magnetic_order": "none"}, "structure": {"origin_choice": 2, "cell": {"a": 7.511}, "sites": [["Lu", "8a", 0.125, 0.125, 0.125], ["Ir", "16d", 0.5, 0.5, 0.5]], "relaxed_in": "optB88-vdW", "starting_structure": "a measured one from the Crystallography Open Database", "before_relaxation": {"space_group": "Fd-3m", "origin_choice": 2, "cell": {"a": 7.453}, "sites": [["Lu", "8a", 0.125, 0.125, 0.125], ["Ir", "16d", 0.5, 0.5, 0.5]]}}, "measured": ["Measured at an unlisted temperature: a = 7.453 Å (Takano et al., Solid State Communications 61, 611, 1987; COD 1522985). The relaxed volume is 2.4% larger."], "notes_on_the_results": {"notes": ["Relaxed LuIr₂: space group Fd-3m, 6 atoms in the primitive cell, 17.66 Å³ per atom, 17.53 g/cm³", "Neighbours: Lu has 12 Ir at 3.11 Å and 4 Lu at 3.25 Å. Ir has 6 Ir at 2.66 Å and 6 Lu at 3.11 Å [icosahedron].", "Formation energy: −0.841 eV per atom, from hcp Lu (space group P6_3/mmc) and fcc Ir (space group Fm-3m).", "Magnetism: no moments. No lower state came from starting with parallel or opposed spins.", "Band gap (optB88-vdW): none, so it is a metal. The density of states at the Fermi level, averaged over about 0.1 eV, is 0.56 per eV per atom."]}, "run_times": {"this_calculation": ["VASP, optB88-vdW single point, 9 runs (6 atoms): from 28 s (6×6×6 k-mesh, light settings) to 1.9 min (6×6×6 k-mesh, spin-polarised, light settings) on 16 vCPUs, summing to 8.9 min.", "The learned potential PET-OMat, finite-difference Hessian to precondition DFT's relaxation (6 atoms): 8 s on 4 vCPUs (Intel Xeon).", "VASP, optB88-vdW relaxation (6 atoms, 6×6×6 k-mesh, 3 steps): 95 s on 16 vCPUs (AMD EPYC).", "VASP, optB88-vdW single point with band energies (6 atoms, 432 k-points, bands at 45 k-points): 56 s on 16 vCPUs (AMD EPYC).", "Together these used 3.1 vCPU-hours."]}}